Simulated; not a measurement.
{"material": "amorphous In₂Si₂O₇ on GaSb", "family": "amorphous insulators on silicon, germanium and other cubic channels", "design": {"channel": "GaSb", "host": "Si", "guest": "In", "share": 0.5, "nitrogen": 0}, "what": "one periodic stack of amorphous In₂Si₂O₇ and GaSb(001), with two interfaces", "formula": "Ga48In32O124Sb40Si32", "method": "A stack is periodic, with two abrupt interfaces on GaSb(001), and has no native oxide, interlayer, hydrogen or fixed charge. Both of the channel's faces end in Ga. The insulator has just enough extra anions to take the electrons of the faces' cut bonds. The insulator was melted and quenched between the faces by the learned potential PET-MAD, with every mass set to 25 u, under restraints that keep the channel whole, its back bonds free of anions, the anions apart and the film unpolarised. Then r²SCAN relaxed it for up to about eight steps at one k-point, with the channel's inner planes held, and lined up the two sides by the potentials at their atoms. The insulator's edges are medians over 6 cells of the glass alone, which PET-MAD quenched and r²SCAN relaxed. They are from PBE0 with 1/ε∞ of exact exchange, in one snapshot of PET-MAD's zero-point and 300 K vibrations. The channel's edges are HSE06's at r²SCAN's lattice, with the valence edge raised as spin–orbit coupling raises r²SCAN's. The code is our DFT code, but for the channel's lattice and spin–orbit shift and the glass's ε∞, which are VASP's.", "check_against_measurements": {"summary": "This method failed its check, against internal photoemission from one group on 12 channels and photoemission from seven groups on silicon. Between channels, a change in the insulator's conduction edge over the channel's valence edge was 0.68 eV off (root mean square), where 0.5 was allowed and predicting no change gives 0.70. A change of insulator was 0.69 eV off for electrons, against 0.64, and 0.87 for holes, against 0.92. Without silica, both were about twice as far off as predicting no change. Against internal photoemission, the conduction edges of insulators other than silica lay 0.5 eV too low on silicon, on average, and 0.5 eV too high on germanium. Barriers for holes were 0.7 eV too high on average, and Al₂O₃'s and HfO₂'s on silicon 0.9 to 2.3 eV too high. Nine of the alloy channels weren't compared, SiGe among them. The channel's gap, which the barrier for electrons subtracts, is unchecked, as are the density, the permittivity and the bonds.", "properties": {}}, "caveats": ["The potential feels no long-range field, and it sets where the ions near the interface end up, and so the interface's dipole. Melting eight pairs again in r²SCAN moved their mean barriers by up to 0.7 eV, and the standard errors leave that out.", "A stack has a gap if r²SCAN gives it over 0.3 eV at its one k-point. The others are averaged in, and the mean is unsound if they are the majority.", "By our own rule, a cell is partly crystallised if its cations' strongest Bragg peak is over half a perfect crystal's. Glassy ones have 0.15 to 0.4 of it, and some lie between.", "The hybrid's gaps of these glasses can miss those of real films by about 2 eV either way. Silica's is 9.9 eV against a measured 8.9 (Afanas'ev and Stesmans, 2000)."], "this_stack": {"electron_barrier_ev": null, "hole_barrier_ev": null, "r2scan_gap_at_one_k_point_ev": 0.05}, "mean_of_all_stacks": {"electron_barrier_ev": null, "hole_barrier_ev": null, "percent_with_a_gap": 0.0}, "partly_crystallised": false, "strongest_bragg_peak_of_the_cations": 0.141, "mean_atom_of_the_channel_faces": {"bonds_to_insulator_anions": 2.188, "bonds_to_insulator_cations": 0.062, "bonds_along_the_face": 0.0, "share_with_under_four_bonds": 0.0}, "largest_force_left_ev_angstrom": 1.187, "quench_ps": 14.1, "structure_from_learned_potential": {"lattice_angstrom": [[12.272, 0.0, 0.0], [0.0, 12.272, 0.0], [0.0, 0.0, 34.72]], "sites_fractional": [["Ga", 0.0164, 0.0397, 0.445], ["Ga", 0.2463, 0.2433, 0.4495], ["Ga", 0.963, 0.438, 0.4391], ["Ga", 0.2401, 0.7412, 0.4476], ["Ga", 0.5718, 0.058, 0.454], ["Ga", 0.7681, 0.2773, 0.4736], ["Ga", 0.4697, 0.4595, 0.4313], ["Ga", 0.7582, 0.7378, 0.4494], ["Sb", 0.1277, 0.362, 0.3971], ["Sb", 0.3886, 0.1231, 0.4063], ["Sb", 0.123, 0.8792, 0.4031], ["Sb", 0.3681, 0.6273, 0.3977], ["Sb", 0.6374, 0.3598, 0.3995], ["Sb", 0.8674, 0.1337, 0.3991], ["Sb", 0.6359, 0.883, 0.4063], ["Sb", 0.8798, 0.6168, 0.4015], ["Ga", 0.9965, 0.2437, 0.3539], ["Ga", 0.2574, 0.9996, 0.3586], ["Ga", 0.0004, 0.7515, 0.357], ["Ga", 0.2459, 0.4988, 0.3544], ["Ga", 0.4993, 0.2499, 0.3558], ["Ga", 0.7549, 0.0001, 0.356], ["Ga", 0.5033, 0.7549, 0.3575], ["Ga", 0.7458, 0.4983, 0.3558], ["Sb", 0.125, 0.125, 0.3093], ["Sb", 0.375, 0.375, 0.3093], ["Sb", 0.125, 0.625, 0.3093], ["Sb", 0.375, 0.875, 0.3093], ["Sb", 0.625, 0.125, 0.3093], ["Sb", 0.875, 0.375, 0.3093], ["Sb", 0.625, 0.625, 0.3093], ["Sb", 0.875, 0.875, 0.3093], ["Ga", 0.0, 0.0, 0.2651], ["Ga", 0.25, 0.25, 0.2651], ["Ga", 0.0, 0.5, 0.2651], ["Ga", 0.25, 0.75, 0.2651], ["Ga", 0.5, 0.0, 0.2651], ["Ga", 0.75, 0.25, 0.2651], ["Ga", 0.5, 0.5, 0.2651], ["Ga", 0.75, 0.75, 0.2651], ["Sb", 0.125, 0.375, 0.2209], ["Sb", 0.375, 0.125, 0.2209], ["Sb", 0.125, 0.875, 0.2209], ["Sb", 0.375, 0.625, 0.2209], ["Sb", 0.625, 0.375, 0.2209], ["Sb", 0.875, 0.125, 0.2209], ["Sb", 0.625, 0.875, 0.2209], ["Sb", 0.875, 0.625, 0.2209], ["Ga", 0.0, 0.25, 0.1767], ["Ga", 0.25, 0.0, 0.1767], ["Ga", 0.0, 0.75, 0.1767], ["Ga", 0.25, 0.5, 0.1767], ["Ga", 0.5, 0.25, 0.1767], ["Ga", 0.75, 0.0, 0.1767], ["Ga", 0.5, 0.75, 0.1767], ["Ga", 0.75, 0.5, 0.1767], ["Sb", 0.125, 0.125, 0.1325], ["Sb", 0.375, 0.375, 0.1325], ["Sb", 0.125, 0.625, 0.1325], ["Sb", 0.375, 0.875, 0.1325], ["Sb", 0.625, 0.125, 0.1325], ["Sb", 0.875, 0.375, 0.1325], ["Sb", 0.625, 0.625, 0.1325], ["Sb", 0.875, 0.875, 0.1325], ["Ga", 0.9968, 0.0086, 0.0872], ["Ga", 0.2496, 0.2515, 0.0892], ["Ga", 0.996, 0.506, 0.0866], ["Ga", 0.2486, 0.7497, 0.0864], ["Ga", 0.5056, 0.9932, 0.0905], ["Ga", 0.7488, 0.2531, 0.088], ["Ga", 0.493, 0.5058, 0.0884], ["Ga", 0.7544, 0.7454, 0.0878], ["Sb", 0.1289, 0.3834, 0.0468], ["Sb", 0.3901, 0.131, 0.052], ["Sb", 0.1228, 0.8829, 0.0461], ["Sb", 0.3642, 0.6162, 0.0416], ["Sb", 0.6256, 0.387, 0.0463], ["Sb", 0.8764, 0.1427, 0.0424], ["Sb", 0.625, 0.8683, 0.047], ["Sb", 0.8779, 0.6353, 0.0385], ["Ga", 0.993, 0.2922, 0.9986], ["Ga", 0.2751, 0.0009, 0.0106], ["Ga", 0.9623, 0.8099, 0.9988], ["Ga", 0.2207, 0.5072, 0.9929], ["Ga", 0.4762, 0.2809, 0.0074], ["Ga", 0.752, 0.9978, 0.0065], ["Ga", 0.5205, 0.7196, 0.0056], ["Ga", 0.7216, 0.5303, 0.9992], ["O", 0.7371, 0.5663, 0.8662], ["O", 0.642, 0.0704, 0.9804], ["O", 0.9268, 0.1964, 0.7695], ["O", 0.1551, 0.0767, 0.8886], ["Si", 0.4381, 0.9927, 0.8908], ["O", 0.1172, 0.1248, 0.5485], ["O", 0.1801, 0.557, 0.7971], ["O", 0.4267, 0.9574, 0.7772], ["Si", 0.3702, 0.7877, 0.5189], ["O", 0.877, 0.2166, 0.506], ["Si", 0.7084, 0.7599, 0.7682], ["O", 0.677, 0.147, 0.9106], ["O", 0.3461, 0.3374, 0.9946], ["O", 0.8515, 0.3733, 0.8262], ["Si", 0.0917, 0.3415, 0.6038], ["Si", 0.894, 0.2935, 0.8593], ["In", 0.2407, 0.2702, 0.9545], ["Si", 0.6216, 0.8793, 0.6021], ["In", 0.0464, 0.2455, 0.5095], ["In", 0.0801, 0.2323, 0.7963], ["In", 0.5517, 0.1505, 0.6004], ["Si", 0.7927, 0.6103, 0.6413], ["Si", 0.8912, 0.8825, 0.514], ["O", 0.4338, 0.8242, 0.704], ["Si", 0.8225, 0.6376, 0.8912], ["O", 0.2246, 0.0849, 0.9709], ["O", 0.0599, 0.0249, 0.8102], ["In", 0.8185, 0.1045, 0.7373], ["In", 0.0304, 0.0111, 0.576], ["Si", 0.8681, 0.4363, 0.9352], ["O", 0.7789, 0.485, 0.7656], ["In", 0.4546, 0.4014, 0.7762], ["In", 0.718, 0.5703, 0.7213], ["O", 0.475, 0.3168, 0.5407], ["O", 0.0722, 0.2312, 0.9597], ["Si", 0.2514, 0.1512, 0.8717], ["O", 0.8645, 0.9153, 0.9916], ["Si", 0.5565, 0.6096, 0.5048], ["Si", 0.6562, 0.4345, 0.6183], ["O", 0.2905, 0.2469, 0.899], ["O", 0.4446, 0.6734, 0.6531], ["O", 0.529, 0.4959, 0.827], ["O", 0.9715, 0.8601, 0.5536], ["O", 0.2802, 0.7218, 0.5441], ["Si", 0.5487, 0.5974, 0.6584], ["Si", 0.5898, 0.204, 0.7932], ["O", 0.8472, 0.5508, 0.6797], ["Si", 0.0063, 0.2338, 0.6778], ["O", 0.6905, 0.14, 0.4725], ["O", 0.55, 0.5569, 0.7037], ["In", 0.7763, 0.098, 0.5274], ["O", 0.9872, 0.9553, 0.7437], ["O", 0.6224, 0.3309, 0.7885], ["In", 0.0171, 0.4972, 0.6768], ["In", 0.2351, 0.4694, 0.7434], ["In", 0.3645, 0.4047, 0.5078], ["O", 0.3608, 0.9049, 0.9124], ["Si", 0.6709, 0.2606, 0.6813], ["O", 0.6391, 0.3467, 0.5861], ["O", 0.6645, 0.661, 0.4823], ["O", 0.519, 0.0117, 0.5007], ["O", 0.7521, 0.7141, 0.9202], ["O", 0.0229, 0.2556, 0.633], ["O", 0.4096, 0.0992, 0.5629], ["O", 0.732, 0.9766, 0.7124], ["O", 0.3413, 0.5441, 0.8611], ["Si", 0.368, 0.8436, 0.9537], ["O", 0.6311, 0.8633, 0.7797], ["Si", 0.4683, 0.5642, 0.8611], ["Si", 0.4435, 0.1719, 0.6848], ["In", 0.0424, 0.9926, 0.6881], ["O", 0.1807, 0.8694, 0.7717], ["O", 0.1801, 0.6428, 0.4819], ["Si", 0.9208, 0.7186, 0.8191], ["O", 0.4477, 0.0513, 0.7057], ["Si", 0.2235, 0.1943, 0.7223], ["Si", 0.0554, 0.9186, 0.7816], ["O", 0.2193, 0.4421, 0.9449], ["O", 0.1825, 0.8958, 0.6891], ["O", 0.8149, 0.1828, 0.8576], ["O", 0.6838, 0.1664, 0.6474], ["O", 0.0435, 0.8002, 0.9555], ["O", 0.0107, 0.2329, 0.8521], ["O", 0.1317, 0.9746, 0.6238], ["In", 0.7018, 0.4592, 0.8222], ["In", 0.7918, 0.843, 0.6752], ["Si", 0.6881, 0.2014, 0.8688], ["O", 0.0726, 0.4604, 0.6243], ["Si", 0.0621, 0.5069, 0.8125], ["O", 0.0149, 0.4143, 0.4892], ["O", 0.9779, 0.341, 0.7025], ["In", 0.5763, 0.9856, 0.7388], ["O", 0.5168, 0.5257, 0.9055], ["Si", 0.5893, 0.1288, 0.9442], ["O", 0.8979, 0.5552, 0.9183], ["In", 0.0004, 0.7219, 0.588], ["O", 0.7794, 0.935, 0.5298], ["In", 0.2282, 0.7064, 0.777], ["O", 0.6615, 0.3311, 0.873], ["Si", 0.184, 0.8619, 0.6412], ["O", 0.8826, 0.3418, 0.9031], ["O", 0.1543, 0.669, 0.9079], ["O", 0.4896, 0.5148, 0.4829], ["O", 0.5272, 0.8615, 0.6353], ["O", 0.863, 0.7172, 0.6329], ["O", 0.4003, 0.8881, 0.5477], ["O", 0.1012, 0.5455, 0.7218], ["O", 0.9198, 0.1328, 0.6833], ["O", 0.5481, 0.2437, 0.6996], ["O", 0.3934, 0.7333, 0.7919], ["Si", 0.1433, 0.7143, 0.9505], ["O", 0.7621, 0.7484, 0.725], ["O", 0.8857, 0.6154, 0.5616], ["In", 0.4994, 0.8282, 0.8215], ["O", 0.8299, 0.3717, 0.4404], ["O", 0.6387, 0.1787, 0.5514], ["In", 0.9856, 0.4979, 0.5379], ["O", 0.1324, 0.6253, 0.9855], ["O", 0.8021, 0.7422, 0.7999], ["O", 0.6816, 0.355, 0.5082], ["O", 0.2659, 0.5062, 0.5361], ["O", 0.0014, 0.8186, 0.8069], ["O", 0.0971, 0.6196, 0.5529], ["O", 0.5458, 0.5033, 0.627], ["O", 0.6114, 0.6187, 0.9813], ["In", 0.3477, 0.0944, 0.7978], ["O", 0.6813, 0.3787, 0.6604], ["O", 0.7371, 0.4469, 0.9512], ["O", 0.2422, 0.2727, 0.5052], ["O", 0.6543, 0.1164, 0.7668], ["O", 0.6048, 0.1555, 0.8371], ["In", 0.464, 0.6723, 0.7404], ["O", 0.3149, 0.8427, 0.6372], ["O", 0.8493, 0.7659, 0.4957], ["O", 0.4358, 0.1679, 0.6393], ["O", 0.9192, 0.9347, 0.6551], ["O", 0.1105, 0.7592, 0.6306], ["Si", 0.6057, 0.3088, 0.541], ["O", 0.4771, 0.7636, 0.9545], ["O", 0.4584, 0.2127, 0.7857], ["O", 0.926, 0.4088, 0.9756], ["O", 0.0266, 0.3476, 0.5629], ["O", 0.1171, 0.1659, 0.6947], ["In", 0.8812, 0.3566, 0.7573], ["O", 0.6588, 0.7737, 0.5806], ["O", 0.2282, 0.186, 0.8265], ["O", 0.5477, 0.2552, 0.9571], ["O", 0.9433, 0.0246, 0.9156], ["O", 0.7588, 0.2581, 0.7158], ["O", 0.613, 0.5682, 0.5442], ["O", 0.9033, 0.7141, 0.8651], ["O", 0.8822, 0.0916, 0.5815], ["O", 0.1905, 0.2882, 0.7523], ["Si", 0.2095, 0.6205, 0.5267], ["In", 0.9939, 0.0586, 0.8627], ["O", 0.9616, 0.9668, 0.4888], ["O", 0.2143, 0.2968, 0.6001], ["O", 0.2576, 0.7786, 0.9615], ["O", 0.7153, 0.9312, 0.6299], ["O", 0.6218, 0.6574, 0.768], ["O", 0.4766, 0.7122, 0.513], ["In", 0.5983, 0.39, 0.9225], ["O", 0.0337, 0.4009, 0.7859], ["O", 0.1059, 0.1537, 0.4624], ["O", 0.3065, 0.6267, 0.732], ["In", 0.8198, 0.0673, 0.6341], ["O", 0.3317, 0.231, 0.7002], ["In", 0.3135, 0.9328, 0.7276], ["O", 0.3588, 0.0678, 0.8621], ["In", 0.593, 0.6805, 0.9193], ["In", 0.2014, 0.5189, 0.8915], ["Si", 0.4719, 0.9959, 0.5423], ["O", 0.3234, 0.8298, 0.4786], ["In", 0.2696, 0.1923, 0.5578], ["O", 0.079, 0.4683, 0.8562], ["In", 0.0784, 0.0633, 0.9443], ["O", 0.4852, 0.0689, 0.9252], ["O", 0.3643, 0.3632, 0.4504], ["Si", 0.4273, 0.804, 0.6559], ["O", 0.7583, 0.5168, 0.6111], ["O", 0.6722, 0.6571, 0.6582], ["In", 0.7413, 0.6795, 0.5409], ["O", 0.527, 0.9348, 0.8646], ["O", 0.9724, 0.6038, 0.8057], ["O", 0.242, 0.0829, 0.7475], ["O", 0.511, 0.6933, 0.8641], ["O", 0.5728, 0.9824, 0.5764], ["O", 0.3877, 0.9186, 0.9912]]}, "structure_after_r2scan": {"lattice_angstrom": [[12.272, 0.0, 0.0], [0.0, 12.272, 0.0], [0.0, 0.0, 34.72]], "sites_fractional": [["Ga", 0.0282, 0.0319, 0.4437], ["Ga", 0.2521, 0.2386, 0.4469], ["Ga", 0.9609, 0.4134, 0.4307], ["Ga", 0.2395, 0.7412, 0.4438], ["Ga", 0.5689, 0.0419, 0.4494], ["Ga", 0.7654, 0.2553, 0.4663], ["Ga", 0.4655, 0.461, 0.4271], ["Ga", 0.7607, 0.7302, 0.4446], ["Sb", 0.1415, 0.3652, 0.3958], ["Sb", 0.3909, 0.1156, 0.4054], ["Sb", 0.1206, 0.8761, 0.4002], ["Sb", 0.3712, 0.6323, 0.3957], ["Sb", 0.6307, 0.3577, 0.3992], ["Sb", 0.8948, 0.1423, 0.3965], ["Sb", 0.6427, 0.8783, 0.404], ["Sb", 0.8746, 0.5988, 0.3999], ["Ga", 0.0134, 0.2585, 0.3495], ["Ga", 0.2565, 0.9985, 0.357], ["Ga", 0.9965, 0.7442, 0.3559], ["Ga", 0.2516, 0.5043, 0.3525], ["Ga", 0.4969, 0.2461, 0.3551], ["Ga", 0.7517, 0.0049, 0.3549], ["Ga", 0.5069, 0.757, 0.3554], ["Ga", 0.7398, 0.4915, 0.3538], ["Sb", 0.125, 0.125, 0.3093], ["Sb", 0.375, 0.375, 0.3093], ["Sb", 0.125, 0.625, 0.3093], ["Sb", 0.375, 0.875, 0.3093], ["Sb", 0.625, 0.125, 0.3093], ["Sb", 0.875, 0.375, 0.3093], ["Sb", 0.625, 0.625, 0.3093], ["Sb", 0.875, 0.875, 0.3093], ["Ga", 0.0, 0.0, 0.2651], ["Ga", 0.25, 0.25, 0.2651], ["Ga", 0.0, 0.5, 0.2651], ["Ga", 0.25, 0.75, 0.2651], ["Ga", 0.5, 0.0, 0.2651], ["Ga", 0.75, 0.25, 0.2651], ["Ga", 0.5, 0.5, 0.2651], ["Ga", 0.75, 0.75, 0.2651], ["Sb", 0.125, 0.375, 0.2209], ["Sb", 0.375, 0.125, 0.2209], ["Sb", 0.125, 0.875, 0.2209], ["Sb", 0.375, 0.625, 0.2209], ["Sb", 0.625, 0.375, 0.2209], ["Sb", 0.875, 0.125, 0.2209], ["Sb", 0.625, 0.875, 0.2209], ["Sb", 0.875, 0.625, 0.2209], ["Ga", 0.0, 0.25, 0.1767], ["Ga", 0.25, 0.0, 0.1767], ["Ga", 0.0, 0.75, 0.1767], ["Ga", 0.25, 0.5, 0.1767], ["Ga", 0.5, 0.25, 0.1767], ["Ga", 0.75, 0.0, 0.1767], ["Ga", 0.5, 0.75, 0.1767], ["Ga", 0.75, 0.5, 0.1767], ["Sb", 0.125, 0.125, 0.1325], ["Sb", 0.375, 0.375, 0.1325], ["Sb", 0.125, 0.625, 0.1325], ["Sb", 0.375, 0.875, 0.1325], ["Sb", 0.625, 0.125, 0.1325], ["Sb", 0.875, 0.375, 0.1325], ["Sb", 0.625, 0.625, 0.1325], ["Sb", 0.875, 0.875, 0.1325], ["Ga", 0.9949, 0.0098, 0.0884], ["Ga", 0.2513, 0.2496, 0.0887], ["Ga", 0.996, 0.5057, 0.0854], ["Ga", 0.2528, 0.745, 0.0871], ["Ga", 0.5094, 0.9905, 0.0891], ["Ga", 0.7428, 0.2569, 0.0882], ["Ga", 0.4905, 0.5064, 0.0871], ["Ga", 0.7563, 0.7427, 0.0874], ["Sb", 0.1204, 0.3719, 0.0442], ["Sb", 0.3818, 0.1185, 0.0495], ["Sb", 0.1228, 0.8791, 0.0488], ["Sb", 0.3597, 0.6125, 0.0381], ["Sb", 0.6129, 0.3784, 0.0428], ["Sb", 0.8707, 0.1421, 0.0435], ["Sb", 0.6338, 0.8659, 0.0438], ["Sb", 0.8765, 0.6338, 0.0351], ["Ga", 0.9808, 0.2777, 0.9954], ["Ga", 0.2619, 0.992, 0.0072], ["Ga", 0.9778, 0.8077, 0.9983], ["Ga", 0.1985, 0.499, 0.9904], ["Ga", 0.4642, 0.2622, 0.0032], ["Ga", 0.7704, 0.9913, 0.0033], ["Ga", 0.5228, 0.716, 0.0046], ["Ga", 0.7177, 0.5204, 0.9982], ["O", 0.7334, 0.5599, 0.859], ["O", 0.6557, 0.0469, 0.9743], ["O", 0.931, 0.1878, 0.7628], ["O", 0.1462, 0.0532, 0.8855], ["Si", 0.4355, 0.9794, 0.8878], ["O", 0.1151, 0.1168, 0.5431], ["O", 0.171, 0.5507, 0.7964], ["O", 0.4199, 0.945, 0.7729], ["Si", 0.3662, 0.7845, 0.5153], ["O", 0.8729, 0.1977, 0.5004], ["Si", 0.6945, 0.7402, 0.764], ["O", 0.6772, 0.1345, 0.9062], ["O", 0.3409, 0.3136, 0.9831], ["O", 0.852, 0.3655, 0.8209], ["Si", 0.0872, 0.3394, 0.5993], ["Si", 0.8896, 0.285, 0.8553], ["In", 0.2123, 0.2456, 0.9532], ["Si", 0.615, 0.872, 0.5995], ["In", 0.0389, 0.2377, 0.5057], ["In", 0.079, 0.2142, 0.7935], ["In", 0.5537, 0.1455, 0.5951], ["Si", 0.7873, 0.6017, 0.6369], ["Si", 0.8946, 0.8701, 0.5086], ["O", 0.4175, 0.8, 0.6979], ["Si", 0.8154, 0.6291, 0.8861], ["O", 0.1976, 0.0628, 0.967], ["O", 0.0532, 0.0132, 0.8047], ["In", 0.8174, 0.0933, 0.7342], ["In", 0.0297, 0.0, 0.5701], ["Si", 0.8631, 0.4286, 0.9316], ["O", 0.7711, 0.4672, 0.7604], ["In", 0.4348, 0.388, 0.7821], ["In", 0.7068, 0.5508, 0.717], ["O", 0.4837, 0.3151, 0.534], ["O", 0.0435, 0.2021, 0.956], ["Si", 0.2392, 0.1338, 0.8708], ["O", 0.9041, 0.9362, 0.9855], ["Si", 0.5547, 0.6078, 0.5007], ["Si", 0.6586, 0.4229, 0.6132], ["O", 0.2686, 0.2345, 0.897], ["O", 0.44, 0.661, 0.6423], ["O", 0.5183, 0.4812, 0.8268], ["O", 0.9732, 0.8477, 0.5479], ["O", 0.2727, 0.7194, 0.539], ["Si", 0.5434, 0.5864, 0.6507], ["Si", 0.5837, 0.1938, 0.7904], ["O", 0.8391, 0.5435, 0.6757], ["Si", 0.0076, 0.2248, 0.673], ["O", 0.6938, 0.1196, 0.4649], ["O", 0.5421, 0.548, 0.696], ["In", 0.7728, 0.08, 0.5226], ["O", 0.9789, 0.9459, 0.7386], ["O", 0.6122, 0.3215, 0.7854], ["In", 0.0088, 0.4902, 0.6731], ["In", 0.2094, 0.4519, 0.7452], ["In", 0.3671, 0.4011, 0.5041], ["O", 0.3594, 0.8892, 0.908], ["Si", 0.6707, 0.2453, 0.6758], ["O", 0.6487, 0.3382, 0.5794], ["O", 0.6596, 0.6643, 0.4776], ["O", 0.5217, 0.9995, 0.4971], ["O", 0.7434, 0.709, 0.9126], ["O", 0.0234, 0.2497, 0.628], ["O", 0.4099, 0.0975, 0.5562], ["O", 0.7271, 0.9671, 0.7097], ["O", 0.331, 0.5213, 0.8618], ["Si", 0.3675, 0.829, 0.9498], ["O", 0.6172, 0.8422, 0.7759], ["Si", 0.4578, 0.5464, 0.8623], ["Si", 0.4432, 0.1534, 0.6798], ["In", 0.0395, 0.9825, 0.6842], ["O", 0.17, 0.8557, 0.7648], ["O", 0.1765, 0.6401, 0.4762], ["Si", 0.9114, 0.7055, 0.8139], ["O", 0.4483, 0.0327, 0.7003], ["Si", 0.2241, 0.1806, 0.7181], ["Si", 0.047, 0.9067, 0.7767], ["O", 0.1901, 0.4241, 0.9439], ["O", 0.1814, 0.8889, 0.6832], ["O", 0.8058, 0.1796, 0.8508], ["O", 0.6853, 0.1565, 0.64], ["O", 0.0653, 0.8155, 0.9541], ["O", 0.0044, 0.2212, 0.8477], ["O", 0.1286, 0.964, 0.6177], ["In", 0.694, 0.4429, 0.8202], ["In", 0.7863, 0.834, 0.6734], ["Si", 0.682, 0.1938, 0.8657], ["O", 0.0643, 0.4578, 0.6195], ["Si", 0.0542, 0.4974, 0.8115], ["O", 0.9834, 0.3994, 0.4834], ["O", 0.9783, 0.3319, 0.6976], ["In", 0.5726, 0.9757, 0.7388], ["O", 0.5139, 0.5103, 0.9048], ["Si", 0.5951, 0.11, 0.9412], ["O", 0.8895, 0.5469, 0.913], ["In", 0.996, 0.7098, 0.5843], ["O", 0.7776, 0.916, 0.5228], ["In", 0.2183, 0.6934, 0.7713], ["O", 0.6527, 0.323, 0.8706], ["Si", 0.1802, 0.8524, 0.6361], ["O", 0.8748, 0.3357, 0.8981], ["O", 0.1317, 0.6602, 0.9032], ["O", 0.4906, 0.5117, 0.4784], ["O", 0.5198, 0.8533, 0.6317], ["O", 0.8597, 0.7065, 0.6277], ["O", 0.3972, 0.8837, 0.5443], ["O", 0.088, 0.5398, 0.7188], ["O", 0.9221, 0.1226, 0.6771], ["O", 0.5483, 0.2257, 0.6932], ["O", 0.3826, 0.7244, 0.785], ["Si", 0.1434, 0.7091, 0.9458], ["O", 0.7411, 0.7324, 0.7194], ["O", 0.8801, 0.6106, 0.5552], ["In", 0.4874, 0.8054, 0.8201], ["O", 0.866, 0.2827, 0.4258], ["O", 0.6389, 0.1699, 0.5445], ["In", 0.9785, 0.4922, 0.5316], ["O", 0.1196, 0.6228, 0.9805], ["O", 0.7947, 0.7246, 0.7928], ["O", 0.689, 0.343, 0.5004], ["O", 0.2635, 0.5035, 0.5292], ["O", 0.9903, 0.805, 0.7997], ["O", 0.0909, 0.6122, 0.5461], ["O", 0.5461, 0.4893, 0.6201], ["O", 0.6108, 0.6122, 0.9789], ["In", 0.3442, 0.0781, 0.7974], ["O", 0.6788, 0.3644, 0.655], ["O", 0.7334, 0.4392, 0.9478], ["O", 0.2466, 0.2688, 0.5018], ["O", 0.6526, 0.1081, 0.7641], ["O", 0.5971, 0.1475, 0.8342], ["In", 0.4525, 0.6518, 0.7358], ["O", 0.3094, 0.8308, 0.6297], ["O", 0.8579, 0.7547, 0.4884], ["O", 0.4358, 0.1499, 0.634], ["O", 0.9157, 0.9207, 0.6519], ["O", 0.1062, 0.7491, 0.6261], ["Si", 0.6132, 0.3015, 0.5347], ["O", 0.4856, 0.7648, 0.9525], ["O", 0.4529, 0.1951, 0.781], ["O", 0.9268, 0.3996, 0.9704], ["O", 0.0233, 0.3442, 0.5577], ["O", 0.1191, 0.1571, 0.689], ["In", 0.8847, 0.349, 0.7557], ["O", 0.6493, 0.7696, 0.5754], ["O", 0.2224, 0.1693, 0.8241], ["O", 0.5519, 0.2338, 0.9551], ["O", 0.9233, 0.0027, 0.9074], ["O", 0.7596, 0.2414, 0.7094], ["O", 0.6156, 0.5642, 0.5386], ["O", 0.8963, 0.7055, 0.8596], ["O", 0.8781, 0.0737, 0.5758], ["O", 0.1889, 0.2753, 0.7476], ["Si", 0.205, 0.617, 0.5212], ["In", 0.9933, 0.0452, 0.8596], ["O", 0.9622, 0.9613, 0.4853], ["O", 0.2105, 0.2974, 0.5941], ["O", 0.2723, 0.7409, 0.9513], ["O", 0.7117, 0.9196, 0.6266], ["O", 0.6103, 0.6355, 0.7636], ["O", 0.4705, 0.7066, 0.5087], ["In", 0.5937, 0.3731, 0.9234], ["O", 0.041, 0.3913, 0.7822], ["O", 0.1078, 0.1536, 0.4583], ["O", 0.2973, 0.5962, 0.7296], ["In", 0.8206, 0.0538, 0.6297], ["O", 0.3315, 0.2134, 0.6946], ["In", 0.311, 0.9197, 0.7243], ["O", 0.3534, 0.0583, 0.8611], ["In", 0.588, 0.6659, 0.9194], ["In", 0.1864, 0.507, 0.8925], ["Si", 0.4709, 0.9899, 0.5385], ["O", 0.3214, 0.83, 0.475], ["In", 0.2659, 0.1863, 0.5543], ["O", 0.0677, 0.457, 0.8545], ["In", 0.0403, 0.0221, 0.9482], ["O", 0.4912, 0.049, 0.9219], ["O", 0.3629, 0.3629, 0.4459], ["Si", 0.419, 0.7897, 0.65], ["O", 0.7609, 0.5049, 0.6068], ["O", 0.6649, 0.6479, 0.65], ["In", 0.7381, 0.682, 0.5362], ["O", 0.5176, 0.9259, 0.8574], ["O", 0.9628, 0.5896, 0.8009], ["O", 0.24, 0.0705, 0.7435], ["O", 0.4977, 0.6763, 0.8627], ["O", 0.5707, 0.9769, 0.573], ["O", 0.3695, 0.9059, 0.9867]]}, "definitions": "The barrier for holes is the channel's valence edge less the insulator's, and that for electrons is the insulator's conduction edge less the channel's. By our own rule, the glass's valence edge passes over one filled level for every 20 anions, which in oxides usually puts it 0.2 to 0.7 eV under the highest, and with nitrogen can put it further. Its conduction edge passes over up to as many empty levels that are spread over fewer than ten atoms.", "notes_on_the_results": {"why_null": "Most of this design's stacks have no gap, so charge can cross their interfaces and pin the line-up. The mean barriers are left null, as are those of each stack with no gap."}, "run_times": ["r²SCAN and HSE06 on the channel's crystal in our DFT code (8 atoms): 64 s on 16 vCPUs (AMD EPYC).", "melt, quench and vibrations of the glass with PET-MAD, 6 runs (121 atoms): 1,505 to 3,036 s each on 4 vCPUs (AMD EPYC, Intel Xeon).", "r²SCAN relaxation of the glass in our DFT code, 6 runs (121 atoms): 483 to 802 s each on 16 vCPUs (AMD EPYC, Intel Xeon).", "levels of the glass in our DFT code, once with HSE06 and twice with dielectric-dependent PBE0, 6 runs (121 atoms): 249 to 633 s each on 16 vCPUs (AMD EPYC, Intel Xeon).", "melt and quench of the insulator on the channel with PET-MAD, 10 runs (276 atoms): 669 to 1,914 s each on 16 vCPUs (AMD EPYC, Intel Xeon).", "r²SCAN relaxation of the stack in our DFT code, 10 runs (276 atoms): 491 to 1,558 s each on 16 vCPUs (AMD EPYC, Intel Xeon)."]}